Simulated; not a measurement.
{"formula": "LaAuSn", "space_group": "F-43m", "property": "second-order optical susceptibility", "method": {"name": "r²SCAN perturbation theory to third order, for the electrons at low frequency with the ions held", "program": "The DFT code, with our own scripts for the figures over directions", "known_error": "The error of these figures isn't known, since our tests against measurement counted no such run."}, "notes": ["The response has local fields but no excitons, and keeps r²SCAN's own gap, which is about 0.3 eV on its k-mesh, though a mesh can miss the band edges.", "A direction in square brackets is a lattice vector's.", "If spin–orbit coupling, which this response leaves out, makes the real gap narrower than r²SCAN's is without it, the electrons' response is probably larger, and if it closes or inverts the gap these values don't hold.", "The remaining notes are on the crystal's structure and ground state.", "The ground state's two gaps alone don't show whether spin–orbit coupling has inverted the bands.", "In an intermetallic compound, boride, carbide or silicide of a transition metal, the gap in r²SCAN can be too wide as well as too narrow.", "With spin–orbit coupling a gap in r²SCAN is usually too narrow, unless the bands are inverted, so it needn't be nearer the real one than the gap without."], "caution": "Some of these results are doubtful; see the notes after them.", "values": {"powder_d_pm_per_V": null, "largest_d_with_pump_and_harmonic_polarised_alike_pm_per_V": null}, "structure": {"cell": {"a": 6.967}, "sites": [["La", "4a", 0, 0, 0], ["Au", "4c", 0.25, 0.25, 0.25], ["Sn", "4b", 0.5, 0.5, 0.5]], "relaxed_in": "r²SCAN", "starting_structure": "a calculated one from the Open Quantum Materials Database"}, "ground_state": {"method": "r²SCAN", "program": "dft", "energy_above_hull_meV_per_atom": 0, "magnetic_order": "none"}, "notes_on_the_results": {"notes": ["This run failed a check, so its figures are only in these notes, as calculated, and aren't given as values. In r²SCAN the gap is only 0.26 eV, under our limit of 0.3 eV, below which a response of third order may be far off. In r²SCAN the least direct gap is only 0.36 eV, under our limit of 0.7 eV, below which a response of third order depends strongly on the gap, and may not be converged.", "d = χ⁽²⁾/2 in pm/V, with x, y and z along a, b and c: d₁₄ = −1257, and symmetry gives the rest.", "Kurtz and Perry's root mean square over orientations, as for a powder, is 1063 pm/V. With the pump and its harmonic polarised alike, d reaches 1452 pm/V, along [111].", "The electrons' refractive index at low frequency is 5.067. Miller's ratio, the powder's d over the cube of the mean susceptibility of 24.7, is 0.071 pm/V. The run bounds its own numerical error at 1.63 pm/V in an entry of d."]}, "run_times": {"this_property": ["r²SCAN DFPT Raman tensors and χ⁽²⁾ with their ground state (3 atoms, 5×5×5 k-mesh, 9×9×9 k-mesh for the density and further k-points of its own for the field's response): 2.6 min on 16 vCPUs (AMD EPYC)."]}}